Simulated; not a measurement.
{"formula": "Ba2Sr2BiSbO", "space_group": "I4mm", "property": "phonon spectrum", "method": {"name": "harmonic phonons by finite displacements in r²SCAN+rVV10", "program": "The DFT code for the forces and phonopy 4.13 for the interpolation, with our own scripts for the force constants and sums", "known_error": "In our tests of r²SCAN on insulators without moments, the highest optical frequency at Γ, without any longitudinal shift, was typically 1.3% from the measured one (91 crystals) and the entropy at 298 K 1.2% (62), with nine in ten within about 6 and 4%, but one soft polar mode was 30% too low."}, "notes": ["The force constants are from frozen waves at 4 distinct wavevectors, on a superlattice that is at least 10 Å across.", "The LO–TO splitting is from Born charges and ε∞ found by perturbation theory with r²SCAN.", "The optical frequencies at Γ are without the shift of the longitudinal modes.", "The sums over the modes are given whether or not the crystal survives to each temperature, and leave out anharmonicity and thermal expansion.", "An instability between the calculated wavevectors could be missed, as could a weak one to a uniform strain.", "The Debye temperature is that of a Debye spectrum with the same mean frequency, and can lie far from the usual one, which rests on the sound waves.", "The dispersion's lines are in the reciprocal axes of the conventional cell, and run from Γ up to the wave that doubles the primitive cell. A point with * is interpolated, which is least sure for the lowest branches, and can make a real mode imaginary. At ζ = 0 the longitudinal modes have their shift for that direction.", "Wavevectors q are in the reciprocal axes of the conventional cell.", "The vibrations are calculated without spin–orbit coupling, which can shift them with such heavy atoms.", "The remaining notes are on the crystal's structure and ground state.", "The ground state's two gaps alone don't show whether spin–orbit coupling has inverted the bands.", "Without spin–orbit coupling, the gap in r²SCAN+rVV10 of a compound of Pb, Bi or Po can be far wider than the real one, as it is in PbTe and Bi₂Te₃.", "With spin–orbit coupling a gap in r²SCAN+rVV10 is usually too narrow, unless the bands are inverted, so it needn't be nearer the real one than the gap without."], "structure": {"cell": {"a": 5.078, "c": 18.033}, "sites": [["Ba", "2a", 0, 0, 0], ["Ba", "2a", 0, 0, 0.3345], ["Sr", "4b", 0, 0.5, 0.1631], ["Bi", "2a", 0, 0, 0.798], ["Sb", "2a", 0, 0, 0.5322], ["O", "2a", 0, 0, 0.1591]], "relaxed_in": "r²SCAN+rVV10", "starting_structure": "a calculated one from the Open Quantum Materials Database"}, "values": {"has_imaginary_modes": false, "highest_frequency_cm-1": 355, "optical_frequencies_at_gamma_cm-1": [54, 54, 58, 76, 76, 87, 88, 88, 94, 96, 97, 97, 115, 153, 153, 222, 256, 256], "highest_longitudinal_frequency_at_gamma_cm-1": 293, "frequencies_at_zone_boundary_cm-1": {"q = (0, 0, 1)": [25, 25, 47, 47, 57, 61, 83, 83, 84, 84, 84, 94, 97, 97, 107, 124, 153, 153, 253, 257, 257], "q = (1/2, 0, 1/2)": [44, 58, 64, 64, 66, 67, 71, 78, 84, 90, 93, 102, 115, 120, 126, 126, 130, 162, 188, 261, 355], "q = (1/2, 1/2, 0)": [57, 57, 58, 63, 67, 67, 71, 77, 79, 83, 90, 95, 97, 97, 118, 120, 164, 187, 199, 342, 344]}, "dispersion_cm-1": {"(ζ, 0, 0)": {"ζ = 0": [0, 0, 0, 54, 55, 58, 76, 79, 87, 88, 90, 94, 96, 97, 115, 119, 153, 154, 222, 256, 293], "ζ = 1/4*": [34, 40, 44, 57, 61, 71, 77, 77, 80, 88, 95, 97, 102, 107, 118, 127, 145, 157, 206, 258, 326], "ζ = 1/2*": [43, 59, 62, 64, 66, 69, 71, 77, 85, 89, 93, 103, 114, 121, 126, 127, 130, 162, 188, 261, 355], "ζ = 3/4*": [41, 46, 48, 57, 58, 71, 73, 79, 84, 86, 87, 101, 102, 112, 116, 123, 145, 156, 214, 259, 318], "ζ = 1": [25, 25, 47, 47, 57, 61, 83, 83, 84, 84, 84, 94, 97, 97, 107, 124, 153, 153, 253, 257, 257]}, "(ζ, ζ, 0)": {"ζ = 0": [0, 0, 0, 54, 55, 58, 76, 79, 87, 88, 90, 94, 96, 97, 115, 119, 153, 154, 222, 256, 293], "ζ = 1/8*": [24, 25, 43, 48, 58, 70, 76, 77, 83, 88, 94, 94, 97, 105, 116, 123, 145, 159, 213, 269, 303], "ζ = 1/4*": [44, 44, 50, 65, 71, 71, 76, 77, 78, 83, 96, 96, 97, 113, 118, 124, 142, 173, 198, 300, 322], "ζ = 3/8*": [54, 55, 58, 64, 70, 70, 72, 77, 77, 88, 92, 96, 99, 100, 118, 119, 159, 187, 192, 330, 338], "ζ = 1/2": [57, 57, 58, 63, 67, 67, 71, 77, 79, 83, 90, 95, 97, 97, 118, 120, 164, 187, 199, 342, 344]}, "(0, 0, ζ)": {"ζ = 0": [0, 0, 0, 54, 54, 76, 76, 81, 88, 88, 91, 94, 97, 97, 103, 128, 153, 153, 256, 256, 257], "ζ = 1/4*": [9, 9, 16, 53, 53, 77, 77, 81, 87, 87, 89, 94, 97, 97, 104, 127, 153, 153, 256, 256, 257], "ζ = 1/2*": [17, 17, 32, 51, 51, 78, 79, 79, 85, 86, 86, 94, 97, 97, 106, 126, 153, 153, 255, 256, 256], "ζ = 3/4*": [23, 23, 46, 48, 48, 70, 81, 81, 84, 85, 85, 94, 97, 97, 107, 124, 153, 153, 254, 257, 257], "ζ = 1": [25, 25, 47, 47, 57, 61, 83, 83, 84, 84, 84, 94, 97, 97, 107, 124, 153, 153, 253, 257, 257]}}, "density_of_states": {"bin_width_cm-1": 20, "percent_of_modes": [0, 2, 14, 23, 19, 13, 7, 4, 3, 4, 1, 0, 1, 2, 2, 1, 2, 2]}, "mean_frequency_cm-1": 116, "mean_frequency_by_element_cm-1": {"Ba": 76, "Sr": 119, "Bi": 69, "Sb": 93, "O": 260}, "debye_temperature_of_the_mean_frequency_K": 222, "widest_gap_cm-1": 0, "zero_point_energy_meV_per_atom": 21.6, "vibrational_free_energy_meV_per_atom": {"50 K": 20, "100 K": 13, "200 K": -16, "298 K": -56, "600 K": -223, "1000 K": -504}, "vibrational_entropy_J_per_K_mol_atoms": {"50 K": 7.9, "100 K": 19.4, "200 K": 34.4, "298 K": 43.9, "600 K": 61.0, "1000 K": 73.6}, "isochoric_heat_capacity_J_per_K_mol_atoms": {"50 K": 13.0, "100 K": 19.6, "200 K": 23.2, "298 K": 24.1, "600 K": 24.7, "1000 K": 24.9}, "isochoric_specific_heat_at_298_K_J_per_g_K": 0.212, "mean_on_site_force_constant_N_per_m": {"Ba": 53, "Sr": 82, "Bi": 63, "Sb": 66, "O": 69}, "rms_displacement_along_one_axis_at_298_K_Å": {"Ba": 0.114, "Sr": 0.099, "Bi": 0.1, "Sb": 0.099, "O": 0.128}, "rms_displacement_along_one_axis_at_0_K_Å": {"Ba": 0.043, "Sr": 0.043, "Bi": 0.036, "Sb": 0.04, "O": 0.07}, "rms_displacement_by_axis_at_298_K_Å": {"Ba": {"c": 0.123, "perpendicular to c": 0.109}, "Sr": {"c": 0.109, "perpendicular to c": 0.094}, "Bi": {"c": 0.097, "perpendicular to c": 0.102}, "Sb": {"c": 0.097, "perpendicular to c": 0.1}, "O": {"c": 0.179, "perpendicular to c": 0.092}}}, "ground_state": {"method": "r²SCAN+rVV10", "program": "dft", "energy_above_hull_meV_per_atom": 0, "magnetic_order": "none"}, "notes_on_the_results": {"notes": ["The zone's boundary is listed only where a wave doubles the cell. The softest mode there has 33% of its kinetic energy on Bi, 25% on Ba, 25% on Sr and 15% on Sb, and moves the atoms mostly perpendicular to c.", "The spectrum has no gap wider than 6 cm⁻¹."]}, "run_times": {"this_property": ["r²SCAN+rVV10 single point (7 atoms, 256 k-points): 21 s on 4 vCPUs (AMD EPYC).", "r²SCAN+rVV10 single point, 39 runs: from 14 s (7 atoms, 256 k-points) to 44 s (14 atoms, 128 k-points) on 16 vCPUs (AMD EPYC), summing to 16 min.", "r²SCAN DFPT permittivity and Born charges with their ground state (7 atoms, 243 k-points, further k-points of its own for the field's response): 2.0 min on 16 vCPUs (AMD EPYC).", "phonopy, phonon spectrum and thermal properties from given force constants (7 atoms): 2 s on 4 vCPUs (AMD EPYC).", "phonopy, phonon density of states from given force constants (7 atoms): 1 s on 4 vCPUs (AMD EPYC).", "phonopy, phonon dispersion from given force constants (7 atoms): 2 s on 4 vCPUs (AMD EPYC).", "Together these used 4.8 vCPU-hours."]}}